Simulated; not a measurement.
{"material": "Li on InGaAs₂(110)", "family": "semiconductors under one contact", "design": {"semiconductor": "InGaAs2", "face": "(110)", "contact": "Li"}, "name": "Li on InGaAs₂(110)", "semiconductor": "InGaAs2", "semiconductor_face": "(110)", "contact": "Li", "contact_structure": "bcc", "contact_space_group": "Im-3m", "spin": "none, so any magnetic order is left out", "terminating_element": null, "segregated_element": null, "method": "Periodic cells of alternating semiconductor and contact, each with two interfaces and its own orientation of the contact, which takes the strain. The learned potential PET-MAD chose each cell's endings and arrangement. Our DFT code then relaxed all but the semiconductor's middle in r²SCAN (PAW, 480 eV). A barrier joins r²SCAN's Fermi level to the bulk's HSE06 band edges through the electrostatic potential in that middle, with spin–orbit coupling in the valence edge. It and the interface energy are means of the cell's two interfaces. The interface energy is against the bulk semiconductor and the strained contact, whose strain energy is the learned potential's, at the chemical potentials given, which are in the middle of any range that is left free, and against the pure element for any added atoms. That with no reservoir has each cell at the potentials that favour it least, of those that the two crystals allow with the difference between the two mixed elements held as given. A relaxation has settled once its forces are under 0.12 eV/Å and the next step promises under 0.03 eV, or once they are under 0.35 eV/Å and two steps have gained under 0.03 eV.", "check_against_measurements": {"summary": "The calculated electron barriers were compared with 84 published values, for cleanly laid metals and a few silicides on 16 semiconductors, and their difference between two semiconductors under one contact was 0.42 eV off (root mean square), or 0.38 eV without two partly finished cases. Diamond, SiC, GaN and ZnO were then set aside, as their barriers had been 0.6 to 1.2 eV off in separate checks of changing the contact, and on the other eleven it was 0.30 eV off, against 0.58 eV for predicting none, with barriers that were 0.16 eV too low on average, and nearly 0.4 eV on ZnS, ZnTe and CdTe. The difference between two contacts on one III–V crystal was worse than predicting none, and so was that between two nitrides or other such compounds on Si or Ge. On Ge, counting a later comparison, six of the seven contacts that were calculated under 0.35 eV measure 0.49 to 0.60. The ordered alloys, InAs, GaSb, AlSb, AlP, BP, BAs, BeTe, CdSe, the polar faces of CdS, compound contacts on any of these but Si and Ge, hole barriers, interface energies and the effect of changing the face are unchecked.", "properties": {"electron barrier": {"bar": "missed, with an error in a change of 0.42 eV, against a bar of 0.40 and 1.50 for predicting no change, once two partly finished cases are counted", "least_change_taken_as_resolved": "0.45 eV"}}, "failed": {"a barrier's change between two contacts on one III–V crystal": "an error in a change of 0.22 eV, against a bar of 0.40 and 0.17 for predicting no change", "a barrier's change between two nitrides or other such compounds on Si or Ge": "an error in a change of 0.36 eV, against a bar of 0.40 and 0.26 for predicting no change"}}, "notes": ["arsenic's chemical potential is against its layers as r²SCAN relaxed them, which lie much further apart than in grey arsenic", "every interface is clean and at 0 K; the search lets the outer 3 to 4 Å of each crystal mix, which for a reactive metal can take up most or all of the contact, as that may be only 11 Å thick", "the search is short and can miss the lowest arrangement, and the barriers have no image lowering or band bending", "the k-mesh is shifted to leave out the zone's centre, so states at a band's very edge aren't sampled; a negative barrier means that the Fermi level lies in the band, and its size is rough", "VASP supplied the band edges' small steps from the k-mesh to the true extrema, and the spin–orbit shift", "the two mixed elements' chemical potentials differ as the energies of formation of InAs and GaAs do, or as nearly as the contact allows", "InGaAs₂ is an ordered crystal, which stands for the alloy with equal parts"], "caution": "Some of these results are doubtful; see the notes after them.", "electron_barrier_eV": -0.77, "hole_barrier_eV": 1.29, "hse06_band_gap_eV": 0.52, "interface_energy_J_per_m2": -3.18, "interface_energy_with_no_reservoir_J_per_m2": -2.89, "values_are": "means over the cells", "cells_without_a_result": 0, "barrier_standard_error_eV": 0.14, "barrier_standard_error_is": "from the 0.14 eV by which such a contact's cells usually scatter", "chemical_potentials_against_the_elements_eV": {"In": -0.36, "Ga": -0.49, "As": -0.36, "Li": 0.0}, "cells": [{"contact_face": "(110)", "contact_strains_percent": [-1.7, -2.4], "area_angstrom2": 49.2, "formula": "As27Ga10In12Li37", "electron_barrier_eV": -0.77, "hole_barrier_eV": 1.29, "interface_energy_J_per_m2": -3.18, "depth_of_the_deepest_atom_whose_bonding_differs_from_the_bulks_angstrom": 6.2, "k_mesh": [4, 4, 1], "largest_force_eV_per_angstrom": 0.041, "relaxation_settled": true, "thickest_mixed_layer_angstrom": 6.9, "contact_atoms": 37, "contact_atoms_over_3.6_angstrom_from_the_semiconductors": 0, "structure_from_the_learned_potential": {"lattice_angstrom": [[0.0, 5.92, 0.0], [-8.308, 0.0, 0.0], [0.125, -2.344, 37.01]], "species": ["As", "In", "Li", "Li", "Li", "Li", "Li", "Ga", "Li", "As", "Li", "As", "Li", "Li", "As", "Li", "Li", "Li", "Li", "As", "As", "In", "In", "Ga", "Ga", "As", "As", "As", "In", "As", "In", "Ga", "As", "Ga", "As", "As", "In", "As", "In", "Ga", "As", "Ga", "As", "As", "In", "As", "In", "Ga", "As", "Ga", "As", "As", "As", "In", "In", "Li", "Ga", "Li", "As", "As", "Li", "Li", "Li", "Li", "Li", "As", "Li", "As", "Li", "Li", "Li", "Li", "In", "As", "Li", "Li", "Li", "Li", "Li", "Li", "Li", "Li", "Li", "Li", "Li", "Li"], "cartesian_positions_angstrom": [[-6.096, 4.423, -16.447], [-2.326, 1.921, -16.215], [0.045, 6.009, -15.927], [-3.54, 4.759, -15.821], [0.002, 3.486, -15.484], [-5.019, 2.493, -14.845], [-6.19, 5.161, -13.844], [-2.448, 3.437, -13.801], [-2.52, 0.405, -13.771], [-0.405, 4.934, -13.534], [-0.146, 1.649, -13.474], [-6.238, 1.703, -11.929], [-4.285, 3.262, -11.83], [-8.13, 3.362, -11.655], [-2.079, 1.86, -11.693], [-8.268, 0.374, -11.356], [-2.014, 4.905, -11.376], [-4.169, 0.576, -11.25], [-6.242, 6.022, -9.659], [-4.097, 4.647, -9.442], [-0.048, 4.635, -9.373], [-6.214, 3.001, -9.479], [-2.08, 2.914, -9.266], [-4.157, 5.885, -7.258], [-8.297, 5.896, -7.236], [-6.222, 1.392, -7.354], [-2.077, 1.315, -7.255], [-4.154, 4.557, -5.193], [-6.231, 2.96, -5.193], [-8.308, 4.557, -5.193], [-2.077, 2.96, -5.193], [-4.154, 0.0, -3.116], [-6.231, 1.363, -3.116], [-8.308, 0.0, -3.116], [-2.077, 1.363, -3.116], [-4.154, 4.557, -1.038], [-6.231, 2.96, -1.038], [-8.308, 4.557, -1.038], [-2.077, 2.96, -1.038], [-4.154, 0.0, 1.038], [-6.231, 1.363, 1.038], [-8.308, 0.0, 1.038], [-2.077, 1.363, 1.038], [-4.154, 4.557, 3.116], [-6.231, 2.96, 3.116], [-8.308, 4.557, 3.116], [-2.077, 2.96, 3.116], [-4.154, 0.0, 5.193], [-6.231, 1.363, 5.193], [-8.308, 0.0, 5.193], [-2.077, 1.363, 5.193], [-4.103, 4.61, 7.33], [-0.05, 4.66, 7.36], [-6.216, 3.055, 7.228], [-2.094, 2.921, 7.27], [-6.168, 6.032, 7.504], [-0.059, 6.186, 9.511], [-4.066, 6.051, 9.495], [-6.27, 1.642, 9.515], [-2.043, 1.663, 9.585], [-0.02, 3.212, 9.651], [-4.138, 3.166, 9.685], [-6.099, 5.996, 11.431], [-6.281, 3.274, 11.488], [-2.018, 3.178, 11.625], [-0.05, 4.862, 11.697], [-2.26, 0.376, 11.754], [-4.121, 4.597, 11.828], [-8.169, 1.15, 13.265], [-4.176, 2.96, 13.618], [-1.738, 4.684, 13.745], [-4.224, 6.038, 13.827], [-6.681, 4.518, 14.108], [-2.142, 1.583, 14.385], [-0.477, 3.005, 15.825], [-0.303, 0.187, 16.054], [-3.102, 6.082, 16.363], [-5.893, 4.884, 16.646], [-3.301, 3.002, 16.362], [-6.078, 1.71, 15.503], [-1.502, 4.508, 18.422], [-1.487, 1.6, 18.845], [-4.389, 0.967, 18.921], [-7.212, 5.977, 19.246], [-4.491, 4.019, 19.409], [-6.957, 2.694, 18.318]]}, "structure_relaxed_in_r2scan": {"lattice_angstrom": [[0.0, 5.92, 0.0], [-8.308, 0.0, 0.0], [0.098, -2.375, 37.177]], "species": ["As", "In", "Li", "Li", "Li", "Li", "Li", "Ga", "Li", "As", "Li", "As", "Li", "Li", "As", "Li", "Li", "Li", "Li", "As", "As", "In", "In", "Ga", "Ga", "As", "As", "As", "In", "As", "In", "Ga", "As", "Ga", "As", "As", "In", "As", "In", "Ga", "As", "Ga", "As", "As", "In", "As", "In", "Ga", "As", "Ga", "As", "As", "As", "In", "In", "Li", "Ga", "Li", "As", "As", "Li", "Li", "Li", "Li", "Li", "As", "Li", "As", "Li", "Li", "Li", "Li", "In", "As", "Li", "Li", "Li", "Li", "Li", "Li", "Li", "Li", "Li", "Li", "Li", "Li"], "cartesian_positions_angstrom": [[-6.114, 4.484, -16.556], [-2.275, 2.002, -16.261], [-0.068, 5.996, -15.989], [-3.556, 4.859, -15.892], [0.011, 3.513, -15.52], [-4.874, 2.551, -15.14], [-6.186, 5.069, -14.013], [-2.458, 3.482, -13.838], [-2.486, 0.422, -13.822], [-0.36, 4.939, -13.528], [-0.137, 1.666, -13.516], [-6.256, 1.69, -11.809], [-4.306, 3.234, -11.921], [-8.107, 3.373, -11.67], [-2.085, 1.868, -11.72], [-8.302, 0.387, -11.352], [-2.032, 4.896, -11.464], [-4.172, 0.511, -11.347], [-6.248, 6.044, -9.693], [-4.093, 4.657, -9.418], [-0.071, 4.626, -9.341], [-6.216, 3.022, -9.464], [-2.103, 2.878, -9.305], [-4.15, 5.882, -7.277], [-8.3, 5.901, -7.254], [-6.217, 1.383, -7.322], [-2.079, 1.324, -7.236], [-4.154, 4.557, -5.193], [-6.231, 2.96, -5.193], [-8.308, 4.557, -5.193], [-2.077, 2.96, -5.193], [-4.154, 0.0, -3.116], [-6.231, 1.363, -3.116], [-8.308, 0.0, -3.116], [-2.077, 1.363, -3.116], [-4.154, 4.557, -1.038], [-6.231, 2.96, -1.038], [-8.308, 4.557, -1.038], [-2.077, 2.96, -1.038], [-4.154, 0.0, 1.038], [-6.231, 1.363, 1.038], [-8.308, 0.0, 1.038], [-2.077, 1.363, 1.038], [-4.154, 4.557, 3.116], [-6.231, 2.96, 3.116], [-8.308, 4.557, 3.116], [-2.077, 2.96, 3.116], [-4.154, 0.0, 5.193], [-6.231, 1.363, 5.193], [-8.308, 0.0, 5.193], [-2.077, 1.363, 5.193], [-4.101, 4.626, 7.291], [-0.045, 4.683, 7.334], [-6.228, 3.067, 7.254], [-2.074, 2.941, 7.29], [-6.169, 6.048, 7.583], [-0.039, 6.21, 9.6], [-4.006, 6.035, 9.531], [-6.254, 1.676, 9.533], [-2.013, 1.696, 9.572], [0.013, 3.269, 9.718], [-4.122, 3.14, 9.756], [-6.053, 6.045, 11.559], [-6.249, 3.317, 11.611], [-1.98, 3.261, 11.617], [0.007, 4.903, 11.744], [-2.251, 0.414, 11.82], [-4.047, 4.632, 11.735], [-8.182, 1.186, 13.345], [-4.211, 2.991, 13.554], [-1.675, 4.717, 13.817], [-4.308, 5.925, 13.833], [-6.816, 4.338, 14.334], [-2.228, 1.535, 14.389], [-0.62, 2.931, 15.908], [-0.353, 0.154, 16.079], [-3.168, 6.116, 16.395], [-5.92, 5.094, 16.754], [-3.436, 2.96, 16.365], [-6.071, 1.738, 15.418], [-1.582, 4.489, 18.49], [-1.558, 1.549, 18.87], [-4.387, 0.989, 19.001], [-7.296, 6.001, 19.347], [-4.44, 4.005, 19.373], [-6.837, 2.62, 18.251]]}}], "notes_on_the_results": {"notes": ["in cell 1 the two interfaces together are rich in the semiconductor's anions, as the search could choose among a face's endings and add atoms; a real contact with fewer to draw on could have another barrier", "in cell 1 none of the contact's atoms is clear of the semiconductor's, so the Fermi level is the reacted layer's, which needn't be a metal", "at electron barriers under 0.17 eV the Fermi level is inside r²SCAN's own conduction band, whose electrons may hold the barrier up", "in its cell the two crystals have mixed, so the interface isn't abrupt: the barrier there is that of the mixed layer found, and not of the contact's own crystal and face, and the interface energy includes the heat of that reaction, as far as this thin cell and short search let it go", "the search could add or remove atoms at the chemical potentials given, as if from a reservoir, and the interface energy includes what that gained; had the two crystals been their only source, with pure elements left over or the alloy's proportions shifted, the same cells would give −2.89 J/m², or less if those elements reacted in turn", "in cell 1 the thin contact has sheared, changed its structure or lost its order, as most atoms in its middle have left its crystal's sites, and the interface energy includes what that gained", "the calculated gap is 0.2 to 0.4 eV narrower than the measured one"]}, "run_times": ["structure search with the learned potential PET-MAD, 4 runs (86 to 129 atoms): 451 to 569 s each on 16 vCPUs (AMD EPYC, Intel Xeon).", "r²SCAN relaxation in our DFT code (86 atoms): 100 s on 16 vCPUs (AMD EPYC).", "r²SCAN single point in our DFT code (86 atoms): 220 s on 16 vCPUs (Intel Xeon)."]}